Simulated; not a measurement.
{"material": "HfO2 with Sn on 6.25% of the cation sites, stress-free", "series": ["HfO2 with 2 X on cation sites, in a cell of 32 formula units, stress-free: the element X changes", "Fluorite oxides with 2 Sn on cation sites, in a cell of 32 formula units, stress-free: the host changes", "HfO2 with n Sn on cation sites, in a cell of 32 formula units, stress-free: the number n changes"], "method": "Plane-wave PAW DFT in our DFT code, with static nuclei, in a neutral periodic cell of 32 formula units, Hf30Sn2O64. Structures were searched with the learned potential PET-MAD, which also proposed the steps, and relaxed on r²SCAN+rVV10's forces at the k-point (¼, ¼, ¼). Values in r²SCAN, PBEsol and LDA are each relaxed again in that functional, on its own lattice, and HSE06's are single points on the r²SCAN+rVV10 structures. Energies, gaps and charges are taken on four k-points that include Γ, after a search for lower electronic states, which also tries spin in the main method, and in the others if the gap is narrow. A gap is between the last filled and the first empty level there, a defect's included. The smooth cutoff is centred at 570 eV, or 510 eV in HSE06. The cell's edges are free and its angles held, but for the monoclinic phase's own. The polar phase's long axis is a, its polar and spacer layers alternate along b, and its polar axis is c. Space groups are those of the pure oxides. Each phase was tested for a plateau by relaxing its atoms further, towards 0.001 eV/Å, and then its cell if they moved, and any fall of over 0.5 meV per formula unit was kept. The cations are in one fixed quasi-random arrangement. Coordinations are Hoppe's effective ones, with their weighted bond lengths. The search for the tetragonal phase leans against forms in which Hf and Zr lose their eighth bond, and of two searches for a sevenfold phase, one that keeps it whole is preferred to one that half collapses. Two cells' levels are lined up by the mean electrostatic potential at their O atoms. There is no vibrational, surface or interface energy.", "known_errors": ["The checks against measurements give mean differences, for r²SCAN+rVV10 unless another method is named. Our marks were set beforehand. A value's is in brackets, and changes between compositions or stresses have to be within 50% of their size, with 80% going the right way.", "The polar phase's lattice constants, against measured ones of HfO2 with Ce, Y or Zr and of ZrO2: 0.6% off on 16 values (mark 1%). This met our marks.", "The HSE06 gap, against a film of Hf0.5Zr0.5O2: 6% too high on 1 value (mark 10%). This met our marks.", "The tetragonal phase's energy over the monoclinic's at 0 K, against the heats of that change in hot HfO2 and ZrO2: 28% too high on 2 values (mark 30%); the change is 98% off. This missed our marks.", "Whether the dopants with which one lab found a high remanent polarisation (Y, La, Sr, Ba, Nd, Sm and Er) favour polar over monoclinic HfO2, at 6.25%, more than those with a low one (Al, Ga, In, Mg, Co and Ni): 42 of 42 pairs go the right way. This met our marks. The order within either group wasn't tested.", "Which way HfO2's phases move with more Y, Sr, Ba, Mg or Ce, against experiment: 5 of 6 go the right way. This met our marks. The wrong one is Mg's.", "Other dopants weren't checked, nor the effects of vacancies or strain.", "VASP's r²SCAN+rVV10 differs by 6% on 23 energies (of 36 meV per formula unit on average).", "In undoped crystals, on 33 energies (of 47 meV per formula unit on average), the differences from the RPA are 6% for r²SCAN+rVV10, 33% for r²SCAN, 13% for PBEsol, 35% for LDA and 50% for HSE06.", "A doped cell's stress-free phases are searched twice, the second time harder. So a lower form may remain.", "Another quasi-random arrangement of the dopants changed 84 energies between phases by 24% on average, and 28 meV per formula unit at most."], "energy_over_the_polar_phase_meV_per_formula_unit": {"monoclinic (P2₁/c)": {"r²SCAN+rVV10": -39.7, "r²SCAN": -57.2, "PBEsol": -55.5, "LDA": -44.3, "HSE06": -65.4, "methods_agree_on_the_sign": "yes"}, "antipolar orthorhombic (Pbca)": {"r²SCAN+rVV10": -18.5, "r²SCAN": -14.0, "PBEsol": -15.4, "LDA": -17.8, "HSE06": -11.1, "methods_agree_on_the_sign": "yes"}, "tetragonal (P4₂/nmc)": {"r²SCAN+rVV10": 73.8, "r²SCAN": 69.4, "PBEsol": 67.6, "LDA": 63.0, "HSE06": 64.6, "methods_agree_on_the_sign": "yes"}, "non-polar orthorhombic (Pbcn)": {"r²SCAN+rVV10": 41.8, "r²SCAN": -2.3, "PBEsol": 41.2, "LDA": 98.6, "HSE06": -28.5, "methods_agree_on_the_sign": "no"}}, "lowest_of_these": {"r²SCAN+rVV10": "monoclinic", "r²SCAN": "monoclinic", "PBEsol": "monoclinic", "LDA": "monoclinic", "HSE06": "monoclinic"}, "r²SCAN+rVV10_over_the_polar_phase_in_two_other_quasi_random_arrangements_searched_once_meV_per_formula_unit": [{"monoclinic": -39.7, "antipolar": -17.2, "tetragonal": 74.3, "Pbcn": 42.9}, {"monoclinic": -39.5, "antipolar": -18.5, "tetragonal": 73.9, "Pbcn": 42.0}], "changes": {"from": "HfO2, stress-free", "the monoclinic (P2₁/c) phase's energy over the polar phase's, in meV per formula unit": {"r²SCAN+rVV10": 4.5, "r²SCAN": 4.5, "PBEsol": 5.3, "LDA": 5.3, "HSE06": 3.9, "methods_agree_on_the_sign": "yes"}, "the antipolar orthorhombic (Pbca) phase's energy over the polar phase's, in meV per formula unit": {"r²SCAN+rVV10": 1.3, "r²SCAN": 2.0, "PBEsol": 1.3, "LDA": 0.8, "HSE06": 2.3, "methods_agree_on_the_sign": "too close to tell"}, "the tetragonal (P4₂/nmc) phase's energy over the polar phase's, in meV per formula unit": {"r²SCAN+rVV10": -7.5, "r²SCAN": -13.3, "PBEsol": -7.7, "LDA": -5.3, "HSE06": -12.6, "methods_agree_on_the_sign": "yes"}, "the non-polar orthorhombic (Pbcn) phase's energy over the polar phase's, in meV per formula unit": {"r²SCAN+rVV10": -24.1, "r²SCAN": -22.7, "PBEsol": -21.4, "LDA": -24.4, "HSE06": -24.4, "methods_agree_on_the_sign": "yes"}, "the polar phase's gap, in eV": {"r²SCAN+rVV10": -0.51, "r²SCAN": -0.53, "PBEsol": -0.63, "LDA": -0.56, "HSE06": -0.56, "methods_agree_on_the_sign": "yes"}, "the polar phase's last filled and first empty levels, in eV": {"HSE06": [0.0, -0.57]}}, "phases": {"polar orthorhombic (Pca2₁)": {"search": "PET-MAD relaxed 51 starts, of which 51 kept this phase, and r²SCAN+rVV10 refined 2.", "r²SCAN+rVV10": {"a_b_c_A": [5.235, 5.015, 5.046], "volume_per_cation_site_A3": 33.12, "by_element": {"Sn": {"coordination": 6.6, "bond_A": 2.117, "bader_charge_e": 2.6}, "Hf": {"coordination": 6.8, "bond_A": 2.131, "bader_charge_e": 2.73}, "O": {"coordination": 3.4, "bond_A": 2.129, "bader_charge_e": -1.36}}, "mean_anion_shifts_from_fluorite_A": {"tetragonal_along_a": 0.354, "polar_along_c": 0.281, "antipolar_along_c": 0.287}, "rms_shift_from_the_pure_phase_A": 0.03}, "r²SCAN": {"a_b_c_A": [5.255, 5.027, 5.062]}, "PBEsol": {"a_b_c_A": [5.234, 5.017, 5.045]}, "LDA": {"a_b_c_A": [5.186, 4.977, 5.001]}, "gap_eV": {"r²SCAN+rVV10": 4.47, "r²SCAN": 4.45, "PBEsol": 3.75, "LDA": 3.81, "HSE06": 5.58}}, "monoclinic (P2₁/c)": {"search": "PET-MAD relaxed 51 starts, of which 51 kept this phase, and r²SCAN+rVV10 refined 2.", "r²SCAN+rVV10": {"a_b_c_A": [5.27, 5.092, 5.176], "angles_deg": [90.0, 90.0, 99.1], "volume_per_cation_site_A3": 34.28, "by_element": {"Sn": {"coordination": 6.5, "bond_A": 2.111, "bader_charge_e": 2.61}, "Hf": {"coordination": 6.7, "bond_A": 2.126, "bader_charge_e": 2.72}, "O": {"coordination": 3.4, "bond_A": 2.126, "bader_charge_e": -1.36}}}, "r²SCAN": {"a_b_c_A": [5.305, 5.115, 5.172], "angles_deg": [90.0, 90.0, 99.2]}, "PBEsol": {"a_b_c_A": [5.28, 5.099, 5.171], "angles_deg": [90.0, 90.0, 99.4]}, "LDA": {"a_b_c_A": [5.221, 5.05, 5.138], "angles_deg": [90.0, 90.0, 99.4]}, "gap_eV": {"r²SCAN+rVV10": 4.27, "r²SCAN": 4.26, "PBEsol": 3.58, "LDA": 3.63, "HSE06": 5.36}, "last_filled_and_first_empty_levels'_shifts_from_the_polar_phase_eV": {"HSE06": [0.06, -0.16]}}, "antipolar orthorhombic (Pbca)": {"search": "PET-MAD relaxed 51 starts, of which 51 kept this phase, and r²SCAN+rVV10 refined 2.", "r²SCAN+rVV10": {"a_b_c_A": [5.217, 4.991, 5.048], "volume_per_cation_site_A3": 32.86, "by_element": {"Sn": {"coordination": 6.9, "bond_A": 2.128, "bader_charge_e": 2.61}, "Hf": {"coordination": 6.9, "bond_A": 2.134, "bader_charge_e": 2.73}, "O": {"coordination": 3.5, "bond_A": 2.132, "bader_charge_e": -1.36}}}, "r²SCAN": {"a_b_c_A": [5.227, 5.006, 5.062]}, "PBEsol": {"a_b_c_A": [5.217, 4.992, 5.047]}, "LDA": {"a_b_c_A": [5.176, 4.95, 5.003]}, "gap_eV": {"r²SCAN+rVV10": 4.54, "r²SCAN": 4.49, "PBEsol": 3.84, "LDA": 3.91, "HSE06": 5.65}, "last_filled_and_first_empty_levels'_shifts_from_the_polar_phase_eV": {"HSE06": [-0.12, -0.04]}}, "tetragonal (P4₂/nmc)": {"search": "PET-MAD relaxed 67 starts, of which 57 kept this phase, and r²SCAN+rVV10 refined 12.", "r²SCAN+rVV10": {"a_b_c_A": [5.204, 5.057, 5.056], "volume_per_cation_site_A3": 33.26, "by_element": {"Sn": {"coordination": 5.6, "bond_A": 2.054, "bader_charge_e": 2.6}, "Hf": {"coordination": 6.4, "bond_A": 2.129, "bader_charge_e": 2.74}, "O": {"coordination": 3.2, "bond_A": 2.125, "bader_charge_e": -1.36}}, "rms_shift_from_the_pure_phase_A": 0.17, "share_of_Hf_and_Zr_with_eight_bonds_of_those_that_vacancies_allow": 0.83}, "r²SCAN": {"a_b_c_A": [5.248, 5.096, 5.07]}, "PBEsol": {"a_b_c_A": [5.199, 5.058, 5.056]}, "LDA": {"a_b_c_A": [5.115, 5.006, 5.009]}, "gap_eV": {"r²SCAN+rVV10": 4.77, "r²SCAN": 4.71, "PBEsol": 4.06, "LDA": 4.09, "HSE06": 5.89}, "last_filled_and_first_empty_levels'_shifts_from_the_polar_phase_eV": {"HSE06": [-0.09, 0.23]}}, "non-polar orthorhombic (Pbcn)": {"search": "PET-MAD relaxed 51 starts, of which 51 kept this phase, and r²SCAN+rVV10 refined 2.", "r²SCAN+rVV10": {"a_b_c_A": [5.711, 4.895, 5.203], "volume_per_cation_site_A3": 36.36, "by_element": {"Sn": {"coordination": 5.9, "bond_A": 2.066, "bader_charge_e": 2.62}, "Hf": {"coordination": 5.9, "bond_A": 2.081, "bader_charge_e": 2.74}, "O": {"coordination": 2.9, "bond_A": 2.08, "bader_charge_e": -1.37}}}, "r²SCAN": {"a_b_c_A": [5.737, 4.899, 5.22]}, "PBEsol": {"a_b_c_A": [5.714, 4.901, 5.2]}, "LDA": {"a_b_c_A": [5.644, 4.878, 5.148]}, "gap_eV": {"r²SCAN+rVV10": 4.97, "r²SCAN": 4.92, "PBEsol": 4.25, "LDA": 4.35, "HSE06": 6.1}, "last_filled_and_first_empty_levels'_shifts_from_the_polar_phase_eV": {"HSE06": [-0.38, 0.14]}}}, "r²SCAN+rVV10_structure_of_the_polar_phase": {"cell_A": [[10.47, 0.0, 0.0], [0.0, 10.031, 0.0], [0.0, 0.0, 10.091]], "fractional_positions": {"Sn": "0.0191 0.0065 0.0047; 0.2314 0.5063 0.2549", "Hf": "0.0164 0.0088 0.4991; 0.9844 0.2409 0.2496; 0.9828 0.2407 0.7499; 0.0170 0.5095 0.9993; 0.0145 0.5082 0.5015; 0.9833 0.7402 0.2505; 0.9840 0.7428 0.7498; 0.2356 0.0088 0.2505; 0.2328 0.0089 0.7503; 0.2659 0.2430 0.9997; 0.2669 0.2401 0.5006; 0.2331 0.5090 0.7488; 0.2671 0.7402 0.9999; 0.2658 0.7415 0.4997; 0.5155 0.0097 0.9996; 0.5164 0.0081 0.4997; 0.4848 0.2425 0.2505; 0.4834 0.2417 0.7497; 0.5161 0.5096 0.9992; 0.5164 0.5082 0.4994; 0.4844 0.7411 0.2486; 0.4833 0.7414 0.7489; 0.7337 0.0084 0.2487; 0.7337 0.0093 0.7499; 0.7660 0.2419 0.9984; 0.7663 0.2408 0.4991; 0.7341 0.5083 0.2493; 0.7338 0.5095 0.7501; 0.7660 0.7429 0.0002; 0.7659 0.7414 0.5000", "O": "0.1333 0.1439 0.1250; 0.1179 0.1458 0.3751; 0.1329 0.1457 0.6256; 0.1147 0.1441 0.8760; 0.0666 0.4106 0.1813; 0.1838 0.4102 0.4351; 0.0648 0.4116 0.6819; 0.1840 0.4110 0.9298; 0.1352 0.6438 0.1259; 0.1169 0.6438 0.3755; 0.1321 0.6462 0.6251; 0.1169 0.6459 0.8752; 0.0666 0.9096 0.1844; 0.1848 0.9114 0.4315; 0.0656 0.9116 0.6802; 0.1839 0.9108 0.9318; 0.3836 0.1080 0.1255; 0.3681 0.1040 0.3754; 0.3830 0.1043 0.6253; 0.3655 0.1063 0.8752; 0.3160 0.3408 0.1823; 0.4344 0.3383 0.4319; 0.3156 0.3391 0.6816; 0.4341 0.3399 0.9311; 0.3861 0.6078 0.1224; 0.3654 0.6035 0.3714; 0.3827 0.6051 0.6228; 0.3668 0.6050 0.8731; 0.3170 0.8407 0.1806; 0.4344 0.8370 0.4316; 0.3149 0.8390 0.6814; 0.4333 0.8404 0.9298; 0.6341 0.1455 0.1246; 0.6174 0.1447 0.3746; 0.6329 0.1452 0.6245; 0.6151 0.1455 0.8747; 0.5667 0.4111 0.1805; 0.6839 0.4102 0.4304; 0.5657 0.4115 0.6810; 0.6845 0.4118 0.9304; 0.6345 0.6452 0.1248; 0.6165 0.6444 0.3745; 0.6329 0.6451 0.6245; 0.6165 0.6463 0.8746; 0.5659 0.9114 0.1803; 0.6841 0.9107 0.4303; 0.5655 0.9107 0.6805; 0.6833 0.9118 0.9314; 0.8849 0.1035 0.1213; 0.8674 0.1045 0.3728; 0.8829 0.1050 0.6231; 0.8636 0.1086 0.8722; 0.8168 0.3376 0.1814; 0.9342 0.3387 0.4309; 0.8156 0.3400 0.6800; 0.9339 0.3411 0.9309; 0.8837 0.6045 0.1250; 0.8663 0.6044 0.3755; 0.8826 0.6057 0.6256; 0.8670 0.6080 0.8752; 0.8160 0.8385 0.1820; 0.9347 0.8382 0.4320; 0.8155 0.8397 0.6809; 0.9336 0.8419 0.9317"}}, "notes_on_the_results": {"doubts": ["Of the Hf and Zr that could have eight bonds in the tetragonal cell, fewer keep them in r²SCAN (27%) than in r²SCAN+rVV10 (83%). So that cell has distorted there, and part of the difference between the functionals is one of structure."]}, "run_times": ["one phase's search with PET-MAD, and its r²SCAN+rVV10 relaxations in our DFT code, 3 runs (96 atoms): 221 to 1,006 s each on 4 vCPUs (AMD EPYC).", "one phase's search with PET-MAD, and its r²SCAN+rVV10 relaxations in our DFT code, 17 runs (96 atoms): 134 to 696 s each on 8 vCPUs (AMD EPYC).", "tighter r²SCAN+rVV10 relaxations of the phases in our DFT code, 15 runs (96 atoms): 61 to 252 s each on 8 vCPUs (AMD EPYC, Intel Xeon).", "r²SCAN+rVV10 single points in our DFT code, with a search for lower electronic states and Bader charges (96 atoms): 1,511 s on 8 vCPUs (AMD EPYC).", "the phases, bands and saddle relaxed again in r²SCAN, in our DFT code, with steps from PET-MAD (96 atoms): 1,556 s on 8 vCPUs (AMD EPYC).", "tighter r²SCAN relaxations of the phases in our DFT code (96 atoms): 512 s on 8 vCPUs (AMD EPYC 9755).", "r²SCAN single points in our DFT code, with a search for lower electronic states (96 atoms): 1,340 s on 8 vCPUs (AMD EPYC 9755).", "the phases, bands and saddle relaxed again in PBEsol, in our DFT code, with steps from PET-MAD (96 atoms): 1,133 s on 8 vCPUs (AMD EPYC).", "tighter PBEsol relaxations of the phases in our DFT code (96 atoms): 294 s on 8 vCPUs (AMD EPYC 9755).", "PBEsol single points in our DFT code, with a search for lower electronic states (96 atoms): 334 s on 8 vCPUs (AMD EPYC 9755).", "the phases, bands and saddle relaxed again in LDA, in our DFT code, with steps from PET-MAD (96 atoms): 1,313 s on 8 vCPUs (AMD EPYC).", "tighter LDA relaxations of the phases in our DFT code (96 atoms): 248 s on 8 vCPUs (AMD EPYC 9755).", "LDA single points in our DFT code, with a search for lower electronic states (96 atoms): 309 s on 8 vCPUs (AMD EPYC 9755).", "HSE06 single points in our DFT code, with a search for lower electronic states, 2 runs (96 atoms): 78 to 104 s each on one H100.", "r²SCAN+rVV10 single points in our DFT code, with a search for lower electronic states, 2 runs (96 atoms): 201 to 240 s each on 16 vCPUs (AMD EPYC)."]}